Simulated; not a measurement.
{"formula": "BaFe2Nb4O14", "space_group": "P-1", "property": "band gap and magnetic moments under pressure", "method": {"name": "r²SCAN+U (U = 2.5 eV on Fe), from cells of slightly less and more volume with the shape and atoms relaxed, at 0 K", "program": "dft", "known_error": "In our tests of r²SCAN on nine mostly stiff crystals without moments, the gap's dE/d ln V was on average 1.0 eV from the measured one and its dE/dP 7 meV per GPa, though a soft crystal's error per GPa can be many times that, and those tests say nothing of a magnet's slopes."}, "notes": ["The remaining notes are on the crystal's structure and ground state.", "In our tests on oxides, the gap in r²SCAN with a U missed measured ones by 0.5 eV on average, and was about as often too wide as too narrow.", "r²SCAN+U can choose the wrong magnetic order, or give one to a crystal that really has none."], "caution": "Some of these results are doubtful; see the notes after them.", "values": {"gap_slope_with_pressure_meV_per_GPa": null, "gap_slope_with_log_volume_eV": null, "least_direct_gap_slope_with_log_volume_eV": null, "log_moment_slope_with_log_volume": 0.01, "hydrostatic_bulk_modulus_GPa": 32.0}, "structure": {"cell": {"a": 6.525, "b": 6.722, "c": 8.925, "alpha": 109.93, "beta": 99.2, "gamma": 98.13}, "sites": [["Ba", "1a", 0, 0, 0], ["Fe", "2i", 0.299, 0.6296, 0.7832], ["Nb", "2i", 0.2975, 0.5001, 0.3573], ["Nb", "2i", 0.4664, 0.1621, 0.7992], ["O", "2i", 0.0135, 0.426, 0.2684], ["O", "2i", 0.281, 0.9028, 0.7413], ["O", "2i", 0.3089, 0.367, 0.8428], ["O", "2i", 0.3316, 0.4614, 0.5575], ["O", "2i", 0.3266, 0.7986, 0.0197], ["O", "2i", 0.3701, 0.2891, 0.1903], ["O", "2i", 0.3814, 0.786, 0.3554]], "relaxed_in": "r²SCAN+U (U = 2.5 eV on Fe)", "starting_structure": "a calculated one from the Materials Project"}, "ground_state": {"method": "r²SCAN+U", "program": "dft", "energy_above_hull_meV_per_atom": 147, "band_gap_eV": 2.97, "magnetic_order": "antiferromagnetic"}, "notes_on_the_results": {"notes": ["With 2% less and more volume (steps of 0.02 in ln V), and the shape and atoms relaxed, in the same magnetic order, the pressure changes by +0.52 and −0.76 GPa, which is a bulk modulus of 32.0 GPa. Each 1% of volume changes a by 0.02%, b by 0.24% and c by 0.47%, and the angles too.", "The r²SCAN+U gap changes by −14 meV when squeezed and by +1 meV when stretched. Those make no single slope. The squeezed side alone gives a dE/d ln V of 0.68 eV and the stretched side 0.07, and neither counts as a result.", "The least direct gap changes by −9 meV when squeezed and by −1 meV when stretched. Those make no single slope. The squeezed side alone gives a dE/d ln V of 0.45 eV and the stretched side −0.03, and neither counts as a result.", "The integral of the spin density's size, which is 0.47 μB per atom, changes by −0.03% when squeezed and by +0.03% when stretched, so d ln m/d ln V is 0.01.", "Its elastic constants give a hydrostatic bulk modulus of 34.7 GPa instead, so the modulus and any slopes are rough."]}, "run_times": {"this_property": ["r²SCAN+U relaxation in a fixed cell, 11 runs (42 atoms, 72 k-points, spin-polarised): from 1.7 min to 5.1 min (both of those: 6 steps) on 16 vCPUs, summing to 32 min.", "r²SCAN+U single point with band energies, 3 runs (42 atoms, 72 k-points, spin-polarised): from 80 s (bands at 40 k-points) to 1.7 min (bands at 50 k-points) on 16 vCPUs (AMD EPYC), summing to 4.7 min.", "Together these used 9.7 vCPU-hours."]}}